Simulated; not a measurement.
{"material": "amorphous Ta₈₀Hf₁₄Al₆ oxide", "nominal_atomic_percent": {"Al": 1.78, "Hf": 4.15, "O": 70.33, "Ta": 23.74}, "how_its_cells_were_made": "The learned potential PET-MAD-S 1.6 cooled 6 melts of about 100 atoms (starting temperature 4100 to 4400 K) at 91 to 96 K/ps, with its pressure corrected to DFT's, to 45% of their starting temperature, and then to 300 K in a few ps. VASP, in r²SCAN+rVV10 without spin, then relaxed each glass's atoms and volume at 0 K. Springs kept the hot anions from pairing. So fast a quench leaves more disorder than a real glass has, and the composition may really crystallise or unmix.", "cell": "Number 4 of 6. One cell's values scatter about the glass's.", "atoms_in_the_cell": {"Al": 1, "Hf": 5, "O": 69, "Ta": 23}, "structure": {"method": "A learned potential's quench, last relaxed in r²SCAN+rVV10 by our DFT code.", "cubic_cell_side_angstrom": 10.919, "positions_angstrom": {"Al": [[9.59, 5.24, 2.71]], "Hf": [[6.34, 2.92, 10.3], [8.8, 7.77, 6.76], [9.72, 1.62, 10.04], [5.22, 3.86, 2.63], [1.16, 10.43, 10.44]], "O": [[5.22, 9.48, 8.06], [9.37, 4.31, 4.17], [7.66, 8.88, 9.43], [6.97, 7.21, 7.54], [4.46, 3.41, 9.88], [8.49, 9.78, 6.71], [8.21, 1.83, 5.33], [3.61, 6.61, 0.66], [3.05, 0.74, 0.19], [5.86, 1.1, 9.43], [4.1, 8.64, 2.24], [6.56, 8.24, 2.65], [1.28, 9.74, 8.39], [5.29, 0.88, 4.46], [9.8, 9.23, 3.61], [5.17, 8.92, 10.77], [3.97, 4.8, 6.94], [1.99, 7.26, 9.34], [1.34, 7.87, 2.16], [0.32, 8.55, 10.74], [10.14, 8.09, 8.36], [5.34, 2.16, 1.13], [9.04, 5.72, 7.28], [1.97, 2.51, 7.1], [5.05, 6.43, 8.75], [3.39, 3.59, 1.91], [7.87, 1.78, 0.32], [0.38, 4.21, 2.59], [1.82, 3.33, 10.65], [2.32, 7.16, 4.37], [1.7, 4.34, 5.04], [8.17, 7.56, 4.88], [10.22, 6.8, 3.29], [5.98, 10.69, 1.64], [3.3, 0.09, 2.6], [2.83, 7.96, 6.9], [5.14, 5.85, 2.77], [8.69, 0.45, 2.63], [0.75, 5.79, 0.36], [5.29, 6.59, 5.61], [10.47, 3.41, 6.39], [6.79, 2.57, 3.31], [0.53, 10.77, 1.45], [8.08, 6.16, 2.23], [4.57, 2.05, 6.67], [6.56, 3.93, 6.64], [4.28, 9.39, 4.87], [2.68, 9.22, 0.13], [8.84, 8.68, 1.23], [10.54, 2.16, 0.85], [7.44, 4.43, 9.55], [9.3, 4.49, 1.07], [0.01, 1.67, 3.93], [1.14, 9.96, 3.99], [0.11, 7.83, 5.89], [0.81, 5.77, 7.68], [6.59, 0.81, 6.77], [6.51, 4.29, 1.01], [8.57, 1.69, 8.38], [3.23, 0.62, 8.52], [4.85, 3.59, 4.64], [10.62, 0.63, 6.7], [9.83, 10.54, 10.16], [2.48, 10.86, 6.08], [10.27, 3.72, 9.6], [0.69, 1.2, 9.3], [2.79, 2.02, 4.52], [9.11, 6.67, 10.31], [6.46, 6.85, 0.06]], "Ta": [[3.43, 2.62, 0.29], [0.26, 3.93, 0.66], [3.77, 7.72, 5.36], [1.86, 7.3, 0.42], [7.11, 1.19, 1.98], [5.0, 0.5, 7.96], [3.51, 0.29, 4.43], [10.62, 0.01, 3.04], [1.48, 0.67, 7.49], [8.33, 7.9, 3.04], [10.35, 4.6, 7.83], [8.7, 0.71, 6.78], [5.72, 5.59, 7.15], [9.34, 8.62, 10.37], [5.21, 7.25, 1.56], [6.28, 2.31, 5.45], [4.13, 10.14, 1.09], [0.62, 8.06, 3.96], [0.06, 3.46, 4.51], [3.16, 3.39, 5.9], [1.09, 7.82, 7.85], [7.87, 5.49, 0.15], [5.95, 8.12, 9.17]]}}, "density": {"method": "The volume that VASP's r²SCAN+rVV10 gave after the learned potential's quench.", "known_error": "It was 4% from the measured density (root mean square) in 45 oxide glasses and dense films.", "g_per_cm3": 7.89}, "thermal_conductivity": {"method": "Calculated by the harmonic theory of Allen and Feldman, in r²SCAN+rVV10 without spin, by our plane-wave PAW DFT code. That relaxed the cell's atoms again at its volume, to 0.003 eV/Å, and found its force constants by perturbation theory, at 500 eV and Γ. They were interpolated to 4×4×4 wavevectors, with the long-ranged forces of the Born charges. A mode's diffusivity sums its couplings to the others by the heat flux, and we gave that sum's delta function a Gaussian's standard deviation of 1.1 meV, which is four spacings of the lower half of the modes. The modes have Bose–Einstein statistics, and the structure is frozen at every temperature. Anharmonicity, the long free paths of sound waves, any electrons' heat and a film's interfaces are left out.", "known_error": "It usually reads low, and it failed its check on films. For about 55 bulk oxide glasses at room temperature, it gave a median 0.8 of the measured value, and 0.65 to 1.1 for eight in ten. About a quarter of those were measured as diffusivities, which we multiplied by our own heat capacities. For 19 oxide and nitride films the median was 0.8 too, but that range was 0.5 to 1.6, and it predicted the changes between one laboratory's films no better than assuming none. In–Zn and In–Ga–Zn oxides read 0.45 to 0.75, and no oxide of Hf or Zr could be checked. Other temperatures are nearly unchecked, and the cold values can be much lower still, as Si₃N₄'s was at 100 K.", "at_300_k_w_per_m_k": 0.712, "along_x_y_and_z_at_300_k_w_per_m_k": [0.691, 0.735, 0.71], "by_temperature_w_per_m_k": {"100 K": 0.373, "150 K": 0.499, "200 K": 0.592, "250 K": 0.66, "300 K": 0.712, "400 K": 0.78, "500 K": 0.82, "600 K": 0.845}}, "dielectric_response": {"method": "Perturbation theory in r²SCAN+rVV10 by our DFT code, on a shifted 2×2×2 mesh, with the ions' part from the harmonic modes at Γ. One soft mode can dominate that part in a cell.", "known_error": "These weren't themselves checked against measurements. In 356 oxide cells both constants were a median 2% above those of a method in VASP, whose static constant erred by about 25% against measured oxides. That one was 1.6 to 1.8 times too high for five of nine films with much La or Zr, and only 0.4 to 0.6 of the four highest measured constants, those of Nb₂O₅, SrTa₂O₆, LaLuO₃ and a bismuth borate.", "electronic_dielectric_constant": 4.38, "static_dielectric_constant": 22.7, "mean_born_charges_e": {"Al": 2.89, "Hf": 5.33, "O": -2.51, "Ta": 6.26}}, "run_times": ["r²SCAN+rVV10 relaxation, perturbation theory with a field and Allen–Feldman sums in our DFT code (98 atoms): 633 s on 16 vCPUs (AMD EPYC)."]}